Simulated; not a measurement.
{"material": "amorphous Sb₁₉Se₈₁", "family": "infrared chalcogenide glasses", "design": {"base": "Se", "second": "Sb", "second_percent": 19, "third": null, "third_percent": 0, "fourth": null, "fourth_percent": 0}, "nominal_atomic_percent": {"Sb": 19.0, "Se": 81.0}, "method": "One cell of this glass. A learned potential (a NEP) made a melt of about 100 atoms at 1400 K. The DFT code then cooled it on r²SCAN+rVV10's own forces, from 1200 to 300 K at 14 K/ps under 0.3 GPa, at Γ, with large-core PAW datasets, a cutoff of 300 eV, a smearing of 0.15 eV, steps of 10 fs and a loose convergence of the electrons. It then relaxed the atoms and the volume at 0 K, with its usual datasets. One cell's values scatter about the glass's. The load was chosen to bring six trial glasses near their measured densities when a learned potential cooled them. So fast a quench leaves more disorder than a real glass has, and the composition may really crystallise or unmix. The DFT code calculated the cells in r²SCAN+rVV10 at Γ, without spin. A cell counts as relaxed if no force is over 0.15 eV/Å. A learned potential proposes how the ions follow a strain or a field, and directions in which it slides are pinned. That can leave one cell's modulus a fifth too high. The moduli are Voigt's averages, an upper bound. Neighbours are counted within 0.4 Å of the sum of their covalent radii but not across four-membered rings, and their means are over the atoms. The mean bond length averages each kind of bond's median. The formation energy is from the elements' crystals, in the same build and at the same cutoff but on their own k-meshes, with no correction. The electrons' responses are plain r²SCAN's. ε∞ and the Born charges are by perturbation theory, on a shifted 2×2×2 mesh. The spectrum is the DFT code's, of independent electrons on a 2×2×2 mesh, with the empty bands raised by HSE06's shift. Tauc's line is fitted where α is 100,000 to 400,000 per cm. The index is at 1550 nm, from that spectrum alone. The index leaves out the defects' absorption, below the Tauc gap or under 0.25 eV in r²SCAN. From that cut up to the foot of the range of Tauc's fit, or to 0.2 eV above the cut if that is higher, ε₂ is capped by a curve of Tauc's form, (1 − cut/E)², which is scaled to meet the spectrum there, so that ε₂ falls to zero with no step. That shape is a choice. The cut, and the share of ε₂ that the cap keeps, are the whole glass's. A nearly gapless cell's index can be a fifth from the others'. In plain r²SCAN this cell's gap is 1.12 eV at Γ, but 0.92 eV on the spectrum's mesh, so a gap at Γ overstates its band gap.", "check_against_measurements": "None of these values has been checked against measurements.", "atoms_in_the_cell": {"Sb": 20, "Se": 83}, "density_g_per_cm3": 4.655, "youngs_modulus_gpa": null, "mean_coordination": 2.214, "mean_bond_length_angstrom": 2.504, "formation_energy_ev_per_atom": -0.037, "static_dielectric_constant": 12.591, "refractive_index": 2.874, "tauc_gap_ev": 1.463, "bulk_modulus_gpa": null, "shear_modulus_gpa": null, "electronic_dielectric_constant": 8.532, "hse06_gap_between_levels_at_gamma_ev": 1.593, "failures": [], "structure_relaxed_by_dft": {"cubic_cell_side_angstrom": 14.746, "positions_angstrom": {"Sb": [[13.729, 10.07, 11.113], [13.639, 5.643, 7.795], [14.023, 3.85, 1.26], [6.681, 12.357, 7.56], [1.427, 14.666, 11.321], [8.747, 9.7, 13.905], [6.09, 1.251, 7.557], [7.082, 9.32, 5.7], [2.95, 10.658, 6.522], [10.877, 13.182, 2.332], [13.251, 13.727, 14.378], [1.087, 3.567, 5.261], [11.253, 3.035, 10.607], [4.566, 0.767, 13.723], [10.422, 7.187, 11.231], [11.673, 1.994, 3.481], [10.137, 4.299, 14.439], [0.382, 3.576, 12.379], [9.946, 1.72, 7.013], [3.108, 6.043, 3.55]], "Se": [[7.544, 1.78, 4.153], [9.711, 3.728, 8.646], [7.74, 14.106, 13.178], [3.373, 12.802, 1.544], [5.691, 10.343, 3.76], [11.415, 8.174, 3.677], [13.71, 12.716, 3.432], [12.938, 6.892, 0.701], [10.792, 6.878, 14.483], [10.9, 14.257, 11.246], [7.115, 3.135, 6.084], [6.164, 6.878, 5.792], [6.61, 4.895, 9.037], [8.974, 12.946, 11.549], [1.404, 6.643, 14.43], [1.053, 1.862, 14.356], [8.346, 12.668, 2.926], [4.57, 5.982, 8.559], [12.666, 13.471, 5.426], [2.08, 13.879, 8.904], [3.548, 12.317, 9.879], [1.29, 4.797, 7.617], [7.052, 2.787, 0.668], [3.16, 2.374, 0.52], [9.801, 9.763, 2.942], [2.184, 14.467, 2.713], [5.151, 7.643, 1.255], [12.852, 3.096, 13.6], [0.49, 5.568, 3.682], [10.47, 0.856, 1.461], [9.698, 5.644, 5.847], [8.999, 13.308, 5.15], [5.006, 8.321, 11.793], [7.921, 9.501, 9.833], [1.995, 9.239, 9.834], [8.223, 7.481, 12.678], [6.336, 10.698, 13.631], [3.501, 1.447, 11.506], [1.452, 8.36, 6.438], [7.169, 12.542, 0.128], [12.65, 3.669, 6.256], [12.96, 13.229, 11.789], [11.154, 9.717, 11.281], [10.86, 11.991, 5.807], [1.677, 8.398, 1.283], [8.911, 7.53, 9.025], [5.768, 2.785, 9.612], [12.827, 9.804, 7.408], [13.635, 1.632, 6.858], [11.998, 0.619, 8.275], [7.724, 5.018, 0.596], [3.292, 5.439, 10.478], [6.382, 2.534, 13.137], [3.591, 3.728, 4.607], [1.269, 13.237, 4.458], [3.556, 9.55, 4.293], [2.929, 9.38, 12.008], [11.732, 4.389, 2.471], [13.578, 11.459, 8.888], [4.686, 6.031, 12.251], [5.735, 13.198, 9.894], [5.325, 9.945, 7.636], [2.206, 12.571, 14.24], [5.508, 0.981, 3.355], [8.876, 11.21, 8.53], [3.991, 5.599, 1.068], [0.102, 7.857, 10.164], [14.452, 9.738, 5.706], [0.048, 1.92, 10.433], [3.904, 13.392, 5.823], [9.004, 5.334, 3.711], [14.131, 7.26, 13.402], [6.649, 6.128, 3.668], [10.644, 7.91, 5.846], [8.195, 8.75, 1.555], [13.073, 4.995, 10.294], [3.633, 9.33, 0.45], [9.32, 4.223, 11.912], [5.452, 13.454, 4.064], [8.348, 0.14, 8.384], [14.083, 1.619, 2.677], [0.079, 11.658, 14.686], [11.232, 12.162, 14.738]]}}, "notes_on_the_results": {"why_null": "Values of youngs_modulus_gpa, bulk_modulus_gpa and shear_modulus_gpa that aren't known to be sound are left out."}, "run_times": ["melt and quench on a learned NEP in LAMMPS, and an anneal on PET-MAD-S 1.6, of which only 4 hot melts are used here, 6 runs (97 to 104 atoms): 912 to 1,562 s each on 4 vCPUs (AMD EPYC, Intel Xeon).", "r²SCAN+rVV10 dynamics in the DFT code, for one of a quench's four stages, 16 runs (97 to 104 atoms): 178 to 252 s each on one H100.", "r²SCAN+rVV10 relaxation, 4 runs (97 to 104 atoms): 94 to 275 s each on 8 vCPUs (AMD EPYC).", "r²SCAN optical spectrum and HSE06 levels in the DFT code, 4 runs (97 to 104 atoms): 321 to 391 s each on 16 vCPUs (Intel Xeon).", "r²SCAN+rVV10 elastic constants in the DFT code, with the ions' moves proposed by the learned potential PET-MAD-S 1.6, 4 runs (97 to 104 atoms): 295 to 594 s each on 16 vCPUs (AMD EPYC, Intel Xeon).", "r²SCAN response to a field in the DFT code, 4 runs (97 to 104 atoms): 20 to 25 s each on one H100.", "r²SCAN+rVV10 force constants in the DFT code, along moves proposed by the learned potential PET-MAD-S 1.6, 4 runs (97 to 104 atoms): 139 to 256 s each on 16 vCPUs (AMD EPYC, Intel Xeon)."]}